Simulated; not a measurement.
{"material": "amorphous Si₂Ta₂O₉ on monolayer MoTe₂", "family": "amorphous insulators on monolayer channels", "design": {"channel": "MoTe2", "host": "Si", "guest": "Ta", "share": 0.5, "nitrogen": 0}, "what": "one periodic stack of amorphous Si₂Ta₂O₉ and monolayer MoTe₂, with two interfaces", "formula": "Mo12Ta22H8O103Si22Te24", "method": "A stack is periodic, with one perfect trigonal prismatic sheet of 12 formula units between the two faces of a film of the insulator. The film was melted and quenched alone by the learned potential PET-MAD, with every mass set to 25 u, and four hydrogens on each face, which extra anions balance (two H₂O in an oxide). Restraints kept it within 21 Å, the anions apart, and each hydrogen on an anion near its face. That potential, with D3's dispersion, laid the sheet on the film and set the stack's height. Then r²SCAN+rVV10 relaxed its atoms for up to about eight steps at Γ, and r²SCAN at one other k-point lined up the sheet and the film's middle by the potentials at their atoms. The insulator's edges are medians over 6 cells of the glass alone, which PET-MAD quenched and r²SCAN relaxed. They are from PBE0 with 1/ε∞ of exact exchange, in one snapshot of PET-MAD's zero-point and 300 K vibrations. The sheet is cut from the 2H crystal, as r²SCAN+rVV10 relaxes that. Its edges are the free sheet's in HSE06, each moved as spin–orbit coupling moves r²SCAN's. The code is our DFT code, but for the crystal, the spin–orbit shifts and the glass's ε∞, which are VASP's.", "check_against_measurements": {"summary": "This method failed its check, against 20 barriers for holes by photoemission on MoS₂ and WS₂ of one or more layers. A change of insulator was 1.31 eV off (root mean square), where 0.5 was allowed and predicting no change gives 1.28. The values were 1.0 eV off, and the worst, one each of TiO₂ and ZnO, 2.5 eV. Three changes of channel on silica were 0.95 eV off, against 0.57. Six conduction edges by internal photoemission were from 0.4 eV too low to 1.4 eV too high. These figures are from before hydrogen was tethered to the anions in the melt. The channel's gap, which the barrier for electrons subtracts, is unchecked, as are the density, the permittivity and the bonds.", "properties": {}}, "caveats": ["The barriers rest on the dipoles of the film's faces, which the potential and the assumed amount of hydrogen set, and the standard errors leave that out. The potential feels no long-range field, and nothing keeps a film unpolarised. So a stack's barriers are for the film's middle, between faces whose own can differ by 2 eV. An insulator that is grown on a sheet may meet it quite differently, and its screening of the sheet's gap isn't included.", "A stack has a gap if r²SCAN gives it over 0.3 eV at its one k-point. The others are averaged in, and the mean is unsound if they are the majority.", "By our own rule, a cell is partly crystallised if its cations' strongest Bragg peak is over half a perfect crystal's. Glassy ones have 0.15 to 0.4 of it, and some lie between.", "The hybrid's gaps of these glasses can miss those of real films by about 2 eV either way. Silica's is 9.9 eV against a measured 8.9 (Afanas'ev and Stesmans, 2000).", "The quick quench leaves defects in some films, such as molecules of water, or silicon with under four anions."], "against_photoemission": "This very pair wasn't compared. In the check's SiO₂ on multilayer MoTe₂, the insulator's conduction edge over the channel's valence edge is 0.28 eV below one group's measured value. This design may miss by another amount.", "this_stack": {"electron_barrier_ev": 0.928, "hole_barrier_ev": 4.457, "r2scan_gap_at_one_k_point_ev": 1.367}, "mean_of_all_stacks": {"electron_barrier_ev": 0.762, "hole_barrier_ev": 4.623, "percent_with_a_gap": 93.75}, "partly_crystallised": false, "strongest_bragg_peak_of_the_cations": 0.226, "closest_pair_across_without_hydrogen": {"atoms": "Te–O", "angstrom": 3.26}, "hydrogens_on_no_anion": 0, "quench_ps": 13.8, "structure_from_learned_potential": {"lattice_angstrom": [[12.271, 0.0, 0.0], [-6.135, 10.627, 0.0], [0.0, 0.0, 28.639]], "sites_fractional": [["Mo", 0.14, 0.6656, 0.0677], ["Te", 0.8067, 0.3322, 0.0037], ["Te", 0.8084, 0.3321, 0.1293], ["Mo", 0.3081, 0.0015, 0.0679], ["Te", 0.9726, 0.6637, 0.0049], ["Te", 0.973, 0.6656, 0.1297], ["Mo", 0.1399, 0.1651, 0.0653], ["Te", 0.808, 0.8325, 0.0034], ["Te", 0.8071, 0.8327, 0.1288], ["Mo", 0.3078, 0.5004, 0.0654], ["Te", 0.9732, 0.1656, 0.0029], ["Te", 0.9745, 0.1661, 0.1284], ["Mo", 0.475, 0.8334, 0.067], ["Te", 0.1406, 0.5011, 0.0034], ["Te", 0.1416, 0.4982, 0.129], ["Mo", 0.4753, 0.3326, 0.0659], ["Te", 0.1417, 0.9976, 0.0037], ["Te", 0.1399, 0.0006, 0.1294], ["Mo", 0.641, 0.6657, 0.0662], ["Te", 0.3084, 0.3323, 0.0028], ["Te", 0.3069, 0.3328, 0.127], ["Mo", 0.8073, 0.9996, 0.066], ["Te", 0.4752, 0.6677, 0.0034], ["Te", 0.474, 0.665, 0.1288], ["Mo", 0.6408, 0.1661, 0.0666], ["Te", 0.3061, 0.8346, 0.0062], ["Te", 0.3083, 0.8332, 0.1299], ["Mo", 0.8061, 0.4979, 0.0671], ["Te", 0.4738, 0.1645, 0.0037], ["Te", 0.4761, 0.1687, 0.13], ["Mo", 0.9742, 0.8326, 0.0668], ["Te", 0.6417, 0.499, 0.0034], ["Te", 0.6395, 0.4988, 0.1293], ["Mo", 0.9745, 0.3329, 0.066], ["Te", 0.6398, 0.9991, 0.0034], ["Te", 0.6419, 0.0001, 0.1293], ["O", 0.9991, 0.3199, 0.5739], ["Ta", 0.9171, 0.3246, 0.6284], ["O", 0.5076, 0.864, 0.7492], ["O", 0.4521, 0.1454, 0.5192], ["Ta", 0.5365, 0.8749, 0.5337], ["Si", 0.9001, 0.2923, 0.7305], ["O", 0.8308, 0.9867, 0.6895], ["O", 0.5065, 0.2472, 0.4316], ["O", 0.8204, 0.1413, 0.6263], ["Ta", 0.8126, 0.5331, 0.4821], ["Si", 0.4008, 0.8733, 0.3875], ["O", 0.5172, 0.9533, 0.8345], ["Si", 0.3838, 0.4723, 0.733], ["O", 0.322, 0.6857, 0.8184], ["O", 0.2095, 0.0697, 0.7563], ["Ta", 0.6552, 0.8287, 0.364], ["O", 0.5579, 0.8023, 0.6602], ["Si", 0.5812, 0.398, 0.4281], ["O", 0.4998, 0.4507, 0.4031], ["O", 0.2882, 0.0866, 0.3971], ["Si", 0.6838, 0.595, 0.7571], ["O", 0.7006, 0.8577, 0.5176], ["O", 0.3092, 0.2003, 0.5713], ["O", 0.934, 0.9841, 0.4765], ["Ta", 0.3656, 0.0882, 0.4597], ["O", 0.0016, 0.3609, 0.6888], ["O", 0.9659, 0.5387, 0.3798], ["O", 0.5282, 0.1787, 0.7007], ["O", 0.774, 0.2501, 0.6976], ["O", 0.9433, 0.9812, 0.7675], ["Ta", 0.7945, 0.0162, 0.4701], ["Si", 0.5411, 0.5001, 0.562], ["O", 0.4644, 0.704, 0.5556], ["O", 0.7203, 0.8731, 0.4224], ["O", 0.6334, 0.9952, 0.4846], ["O", 0.9984, 0.8331, 0.7114], ["O", 0.7067, 0.9401, 0.8022], ["Ta", 0.0581, 0.9216, 0.7699], ["O", 0.8861, 0.8121, 0.5387], ["Ta", 0.6569, 0.2608, 0.3059], ["Si", 0.2847, 0.5806, 0.4134], ["O", 0.5291, 0.519, 0.7504], ["O", 0.8938, 0.6894, 0.3524], ["O", 0.9015, 0.1698, 0.5033], ["O", 0.6683, 0.6302, 0.5459], ["O", 0.5405, 0.6547, 0.3576], ["O", 0.7563, 0.6518, 0.7072], ["O", 0.1139, 0.6786, 0.4535], ["O", 0.4281, 0.4259, 0.3159], ["O", 0.2987, 0.5112, 0.766], ["Si", 0.4102, 0.1028, 0.6643], ["Si", 0.633, 0.1388, 0.7098], ["Si", 0.4253, 0.32, 0.2807], ["Ta", 0.2011, 0.762, 0.5091], ["O", 0.833, 0.7464, 0.8703], ["O", 0.0848, 0.1362, 0.7017], ["O", 0.772, 0.2076, 0.3298], ["O", 0.3619, 0.59, 0.4602], ["O", 0.3292, 0.9028, 0.3453], ["Ta", 0.9325, 0.5428, 0.7807], ["O", 0.3222, 0.1793, 0.299], ["Si", 0.748, 0.7825, 0.5528], ["Ta", 0.9641, 0.8757, 0.3561], ["O", 0.2238, 0.6256, 0.5236], ["O", 0.7128, 0.7173, 0.79], ["O", 0.6019, 0.016, 0.6782], ["O", 0.9594, 0.0393, 0.3497], ["O", 0.3411, 0.7288, 0.6365], ["Si", 0.9436, 0.0724, 0.725], ["Ta", 0.983, 0.7485, 0.8579], ["O", 0.2573, 0.1534, 0.4819], ["Ta", 0.7136, 0.9594, 0.6395], ["O", 0.7877, 0.8159, 0.3375], ["O", 0.0124, 0.8936, 0.4165], ["Si", 0.0334, 0.5424, 0.4284], ["O", 0.866, 0.9743, 0.8718], ["O", 0.6707, 0.2033, 0.2453], ["O", 0.9317, 0.5755, 0.8478], ["Si", 0.0336, 0.2608, 0.53], ["O", 0.3826, 0.5376, 0.6841], ["O", 0.0331, 0.2974, 0.3434], ["O", 0.7561, 0.5266, 0.7802], ["O", 0.4646, 0.1465, 0.612], ["O", 0.1235, 0.9405, 0.3251], ["O", 0.8825, 0.3696, 0.7725], ["Si", 0.2495, 0.6138, 0.7694], ["O", 0.1031, 0.5667, 0.7796], ["Si", 0.8999, 0.6903, 0.6936], ["Ta", 0.4218, 0.8371, 0.6871], ["O", 0.2028, 0.913, 0.4794], ["Ta", 0.3044, 0.0448, 0.3386], ["O", 0.9126, 0.4614, 0.4633], ["Ta", 0.412, 0.6176, 0.6251], ["O", 0.3807, 0.8678, 0.5233], ["O", 0.7315, 0.9855, 0.3204], ["O", 0.3604, 0.7839, 0.9106], ["O", 0.1494, 0.379, 0.5026], ["Ta", 0.886, 0.1452, 0.3519], ["O", 0.3193, 0.722, 0.3988], ["O", 0.6325, 0.4541, 0.4802], ["O", 0.4119, 0.9696, 0.4301], ["O", 0.3108, 0.3185, 0.7298], ["O", 0.7513, 0.8516, 0.6027], ["O", 0.641, 0.1073, 0.7648], ["O", 0.5859, 0.7644, 0.872], ["O", 0.3026, 0.1402, 0.6745], ["Si", 0.5975, 0.9686, 0.7853], ["O", 0.821, 0.3981, 0.615], ["O", 0.1321, 0.4947, 0.4189], ["O", 0.5043, 0.1447, 0.3333], ["O", 0.0987, 0.1823, 0.5462], ["O", 0.5601, 0.2214, 0.8765], ["O", 0.1092, 0.9837, 0.5401], ["O", 0.9174, 0.1772, 0.7489], ["O", 0.5181, 0.5476, 0.612], ["O", 0.0226, 0.7477, 0.7907], ["O", 0.3622, 0.9536, 0.6748], ["O", 0.7328, 0.4794, 0.4063], ["O", 0.5341, 0.89, 0.37], ["Si", 0.1955, 0.1339, 0.5344], ["O", 0.6057, 0.9639, 0.5863], ["Ta", 0.9521, 0.5807, 0.5969], ["O", 0.8367, 0.5265, 0.5444], ["O", 0.9387, 0.5944, 0.7174], ["O", 0.5606, 0.3333, 0.2746], ["Si", 0.4495, 0.2194, 0.567], ["O", 0.7708, 0.4364, 0.3226], ["Ta", 0.3009, 0.5216, 0.5223], ["Si", 0.2298, 0.1728, 0.7144], ["Ta", 0.4436, 0.7901, 0.8602], ["O", 0.277, 0.4992, 0.5907], ["Si", 0.4458, 0.5042, 0.3628], ["Ta", 0.7417, 0.8308, 0.8394], ["O", 0.3749, 0.3384, 0.23], ["O", 0.9131, 0.6757, 0.638], ["O", 0.291, 0.7091, 0.7256], ["Si", 0.8416, 0.5417, 0.3623], ["O", 0.0768, 0.718, 0.5551], ["O", 0.1016, 0.7861, 0.9061], ["O", 0.5484, 0.3708, 0.5687], ["O", 0.3126, 0.4966, 0.3757], ["O", 0.0599, 0.9268, 0.8366], ["O", 0.8391, 0.1211, 0.4136], ["O", 0.0522, 0.5242, 0.6191], ["O", 0.4248, 0.4687, 0.5269], ["Ta", 0.0059, 0.8849, 0.4891], ["O", 0.904, 0.7001, 0.4685], ["H", 0.1171, 0.3601, 0.3528], ["H", 0.6699, 0.0124, 0.3167], ["H", 0.6209, 0.2132, 0.2214], ["H", 0.2849, 0.291, 0.2275], ["H", 0.9514, 0.9917, 0.8754], ["H", 0.601, 0.2855, 0.8531], ["H", 0.1762, 0.7779, 0.9078], ["H", 0.5456, 0.1452, 0.8614]]}, "structure_after_r2scan": {"lattice_angstrom": [[12.271, 0.0, 0.0], [-6.135, 10.627, 0.0], [0.0, 0.0, 28.639]], "sites_fractional": [["Mo", 0.0739, 0.6649, 0.0678], ["Te", 0.7437, 0.3345, 0.0055], ["Te", 0.7434, 0.334, 0.1285], ["Mo", 0.2441, 0.0055, 0.068], ["Te", 0.9099, 0.6674, 0.0043], ["Te", 0.9099, 0.6679, 0.1308], ["Mo", 0.0732, 0.1642, 0.0671], ["Te", 0.7439, 0.8343, 0.0054], ["Te", 0.7438, 0.8348, 0.129], ["Mo", 0.2434, 0.5044, 0.0672], ["Te", 0.9103, 0.168, 0.0037], ["Te", 0.9102, 0.1678, 0.1305], ["Mo", 0.4148, 0.8347, 0.0677], ["Te", 0.0774, 0.5024, 0.0038], ["Te", 0.077, 0.501, 0.1308], ["Mo", 0.4144, 0.3349, 0.0675], ["Te", 0.0774, 0.0009, 0.0039], ["Te", 0.0764, 0.0015, 0.1309], ["Mo", 0.5749, 0.6643, 0.0674], ["Te", 0.244, 0.3345, 0.0057], ["Te", 0.243, 0.3344, 0.1283], ["Mo", 0.7438, 0.0043, 0.0671], ["Te", 0.4114, 0.6677, 0.0043], ["Te", 0.4108, 0.6672, 0.1307], ["Mo", 0.5736, 0.1639, 0.067], ["Te", 0.2452, 0.8361, 0.0074], ["Te", 0.2445, 0.835, 0.1295], ["Mo", 0.7431, 0.504, 0.0674], ["Te", 0.4101, 0.1678, 0.0039], ["Te", 0.4116, 0.1686, 0.131], ["Mo", 0.9134, 0.8348, 0.0674], ["Te", 0.5773, 0.5009, 0.0038], ["Te", 0.5776, 0.5013, 0.1311], ["Mo", 0.9139, 0.3347, 0.0672], ["Te", 0.5768, 0.0005, 0.0035], ["Te", 0.5778, 0.0014, 0.1307], ["O", 0.0151, 0.3173, 0.5748], ["Ta", 0.9306, 0.3236, 0.6285], ["O", 0.5219, 0.8636, 0.7475], ["O", 0.4691, 0.1451, 0.5188], ["Ta", 0.5528, 0.8728, 0.5325], ["Si", 0.9156, 0.2916, 0.7297], ["O", 0.8443, 0.9842, 0.6884], ["O", 0.5254, 0.2476, 0.4311], ["O", 0.8337, 0.1385, 0.6253], ["Ta", 0.8288, 0.5312, 0.4814], ["Si", 0.4193, 0.8748, 0.3853], ["O", 0.5285, 0.9536, 0.8326], ["Si", 0.3947, 0.4707, 0.7332], ["O", 0.3357, 0.6884, 0.818], ["O", 0.221, 0.0678, 0.7568], ["Ta", 0.6745, 0.8308, 0.3618], ["O", 0.5709, 0.7999, 0.6591], ["Si", 0.5991, 0.3984, 0.4276], ["O", 0.5189, 0.4515, 0.4018], ["O", 0.307, 0.087, 0.3962], ["Si", 0.6948, 0.5938, 0.7574], ["O", 0.7148, 0.855, 0.5162], ["O", 0.3243, 0.1986, 0.5704], ["O", 0.9484, 0.9833, 0.4765], ["Ta", 0.3839, 0.0872, 0.4586], ["O", 0.0175, 0.361, 0.6881], ["O", 0.9846, 0.5427, 0.3793], ["O", 0.5446, 0.1772, 0.7005], ["O", 0.7901, 0.2491, 0.696], ["O", 0.9566, 0.9802, 0.7667], ["Ta", 0.8107, 0.0174, 0.469], ["Si", 0.5556, 0.4989, 0.5616], ["O", 0.4779, 0.701, 0.5548], ["O", 0.7393, 0.8754, 0.4205], ["O", 0.6485, 0.9937, 0.4833], ["O", 0.0122, 0.8331, 0.7114], ["O", 0.7169, 0.9327, 0.8024], ["Ta", 0.069, 0.919, 0.7709], ["O", 0.9013, 0.8109, 0.5381], ["Ta", 0.6714, 0.2619, 0.3049], ["Si", 0.303, 0.5825, 0.4127], ["O", 0.5403, 0.5173, 0.7494], ["O", 0.9077, 0.69, 0.3529], ["O", 0.916, 0.1691, 0.5037], ["O", 0.683, 0.6291, 0.5458], ["O", 0.5596, 0.6564, 0.3571], ["O", 0.7696, 0.6546, 0.708], ["O", 0.1326, 0.6816, 0.453], ["O", 0.4457, 0.4287, 0.3148], ["O", 0.3098, 0.5108, 0.7654], ["Si", 0.4257, 0.1029, 0.6644], ["Si", 0.6495, 0.1369, 0.709], ["Si", 0.4408, 0.3223, 0.279], ["Ta", 0.2171, 0.7631, 0.5092], ["O", 0.8366, 0.7396, 0.8727], ["O", 0.0986, 0.134, 0.7005], ["O", 0.7835, 0.2056, 0.3318], ["O", 0.3788, 0.5928, 0.4601], ["O", 0.3451, 0.9033, 0.3439], ["Ta", 0.9419, 0.5405, 0.7806], ["O", 0.3384, 0.1826, 0.2988], ["Si", 0.7629, 0.7815, 0.552], ["Ta", 0.9804, 0.8777, 0.3562], ["O", 0.239, 0.6264, 0.5241], ["O", 0.7204, 0.711, 0.7921], ["O", 0.6164, 0.0146, 0.6766], ["O", 0.9721, 0.0391, 0.3531], ["O", 0.3548, 0.7274, 0.6355], ["Si", 0.9575, 0.07, 0.724], ["Ta", 0.9859, 0.7411, 0.8591], ["O", 0.2742, 0.1519, 0.4806], ["Ta", 0.7274, 0.9582, 0.6388], ["O", 0.8061, 0.8178, 0.3346], ["O", 0.0299, 0.8932, 0.417], ["Si", 0.0517, 0.545, 0.4278], ["O", 0.8688, 0.9677, 0.8734], ["O", 0.6935, 0.2065, 0.246], ["O", 0.9361, 0.5683, 0.8469], ["Si", 0.049, 0.2607, 0.5299], ["O", 0.3943, 0.5351, 0.6837], ["O", 0.0454, 0.2987, 0.3403], ["O", 0.7657, 0.5222, 0.7785], ["O", 0.4795, 0.1465, 0.6119], ["O", 0.1375, 0.9418, 0.3252], ["O", 0.8962, 0.3674, 0.7715], ["Si", 0.2621, 0.6149, 0.7697], ["O", 0.1154, 0.5678, 0.7791], ["Si", 0.9125, 0.6904, 0.6939], ["Ta", 0.4349, 0.8358, 0.6866], ["O", 0.2246, 0.9152, 0.4791], ["Ta", 0.3219, 0.0468, 0.3372], ["O", 0.9319, 0.4623, 0.4628], ["Ta", 0.4256, 0.616, 0.6252], ["O", 0.3975, 0.867, 0.5227], ["O", 0.7514, 0.9879, 0.3182], ["O", 0.3611, 0.8007, 0.9087], ["O", 0.163, 0.3806, 0.5025], ["Ta", 0.8989, 0.1463, 0.352], ["O", 0.3386, 0.7236, 0.3974], ["O", 0.6485, 0.4548, 0.4797], ["O", 0.4306, 0.9694, 0.4286], ["O", 0.3214, 0.3167, 0.7302], ["O", 0.7657, 0.8506, 0.6017], ["O", 0.6605, 0.1044, 0.7633], ["O", 0.5899, 0.7645, 0.8746], ["O", 0.3187, 0.1406, 0.6752], ["Si", 0.6112, 0.965, 0.785], ["O", 0.8353, 0.3978, 0.6151], ["O", 0.1504, 0.4974, 0.4183], ["O", 0.518, 0.1441, 0.3324], ["O", 0.1157, 0.1821, 0.5443], ["O", 0.5762, 0.1999, 0.8859], ["O", 0.1256, 0.9828, 0.5389], ["O", 0.9317, 0.1755, 0.7475], ["O", 0.5317, 0.5461, 0.6115], ["O", 0.0249, 0.7414, 0.7912], ["O", 0.3764, 0.9533, 0.6744], ["O", 0.7509, 0.4786, 0.4064], ["O", 0.5528, 0.892, 0.3676], ["Si", 0.2121, 0.1332, 0.5328], ["O", 0.6197, 0.9621, 0.585], ["Ta", 0.9659, 0.5816, 0.5968], ["O", 0.8527, 0.5242, 0.5438], ["O", 0.95, 0.5926, 0.7168], ["O", 0.5759, 0.3328, 0.2743], ["Si", 0.4649, 0.2183, 0.5664], ["O", 0.7874, 0.4373, 0.3224], ["Ta", 0.3165, 0.5227, 0.522], ["Si", 0.2428, 0.1705, 0.7148], ["Ta", 0.4493, 0.7943, 0.8623], ["O", 0.2918, 0.4973, 0.5901], ["Si", 0.4645, 0.5059, 0.362], ["Ta", 0.7443, 0.822, 0.8428], ["O", 0.3976, 0.345, 0.2282], ["O", 0.9251, 0.6758, 0.6379], ["O", 0.3039, 0.7082, 0.7249], ["Si", 0.8584, 0.5427, 0.3619], ["O", 0.0909, 0.7188, 0.5546], ["O", 0.1012, 0.7743, 0.9069], ["O", 0.5634, 0.37, 0.5682], ["O", 0.3319, 0.4976, 0.376], ["O", 0.0656, 0.9196, 0.8371], ["O", 0.8558, 0.1267, 0.4144], ["O", 0.0656, 0.5242, 0.6184], ["O", 0.4392, 0.4674, 0.5264], ["Ta", 0.0204, 0.884, 0.4884], ["O", 0.9198, 0.6982, 0.4685], ["H", 0.1309, 0.3458, 0.3515], ["H", 0.6898, 0.0141, 0.3128], ["H", 0.667, 0.2313, 0.218], ["H", 0.3169, 0.3393, 0.2248], ["H", 0.9543, 0.9877, 0.8791], ["H", 0.6504, 0.2695, 0.8727], ["H", 0.1848, 0.7841, 0.9102], ["H", 0.5573, 0.1301, 0.8656]]}, "definitions": "The barrier for holes is the channel's valence edge less the insulator's, and that for electrons is the insulator's conduction edge less the channel's. By our own rule, the glass's valence edge passes over one filled level for every 20 anions, which in oxides usually puts it 0.2 to 0.7 eV under the highest, and with nitrogen can put it further. Its conduction edge passes over up to as many empty levels that are spread over fewer than ten atoms.", "run_times": ["r²SCAN and HSE06 on the channel in our DFT code, 2 runs (3 to 12 atoms): 17 to 235 s each on 16 vCPUs (AMD EPYC, Intel Xeon).", "melt, quench and vibrations of the glass with PET-MAD, 6 runs (104 atoms): 1,718 to 2,191 s each on 4 vCPUs (AMD EPYC).", "r²SCAN relaxation of the glass in our DFT code, 6 runs (104 atoms): 182 to 539 s each on 16 vCPUs (AMD EPYC, Intel Xeon).", "levels of the glass in our DFT code, once with HSE06 and twice with dielectric-dependent PBE0, 6 runs (104 atoms): 229 to 577 s each on 16 vCPUs (AMD EPYC, Intel Xeon).", "melt and quench of the film with PET-MAD, 16 runs (155 atoms): 921 to 2,681 s each on 4 vCPUs (AMD EPYC, Intel Xeon).", "relaxation of the sheet on the film with PET-MAD and D3, 16 runs (191 atoms): 321 to 770 s each on 4 vCPUs (AMD EPYC, Intel Xeon).", "r²SCAN+rVV10 relaxation of the stack in our DFT code, 16 runs (191 atoms): 99 to 500 s each on 16 vCPUs (AMD EPYC, Intel Xeon)."]}